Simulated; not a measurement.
{"material": "amorphous SiO₂/largely crystalline HfO₂ with an oxide layer of 50% Ac and 50% P", "family": "dipole layers between amorphous silica and largely crystalline hafnia", "design": {"dopant": "P", "codopant": "Ac", "share": 50}, "added_cations_1e14_per_cm2": {"Ac": 3.63, "P": 3.63}, "method": "Learned potentials made this structure. NEP89 quenched the two films, and PET-MAD relaxed them, and then, with every mass set to 25 u, melted the middle of the stack at 5000 K, held it at 3200 K for 4.5 ps, cooled it to 1400 K in 9 ps and then to 100 K, and relaxed it. r²SCAN at 500 eV (PAW, Γ point, dipole correction) then relaxed it for up to 12 steps, towards 0.12 eV/Å. Atoms tagged 0 stayed where the potentials put them, and those tagged 2 moved as one body. The undoped stacks' and crystalline oxides' values were calculated beforehand in the DFT code, with the same PAW files. A threshold shift is the vacuum step of a blank, which is the same stack with a layer of HfO₂, less this stack's. In trials with P alone, no chain of bonds joined the silica to the hafnia in 3 of 16 cells. The shift of such a cell is that of two separate faces with the oxide between them, and not of a bonded gate stack.", "check_against_measurements": "This method missed its check: for six elements, differences between mean shifts were 0.32 V off, where 0.25 was allowed and predicting no change gives 0.44. That supports a large change's direction, and not its size. The other quantities are unchecked. No measured shift was compared for Ac. No measured shift was compared for P.", "limits": "There is no silicon channel, gate metal or fixed charge, and the layer was put at the interface by hand. The potentials have no explicit long-range electrostatics. PET-MAD's energies favour large dipoles more than r²SCAN's do, so it probably exaggerates differences between layers. The slab's free faces can set its gap. The melt's height is fixed by an assumed volume for each oxide, which the added thickness mostly repeats.", "note": "This is one small glass. Its step scatters from glass to glass by 0.6 to 1.2 V, depending on the layer, so only the mean of many is a prediction. A state's shares are as the DFT code divides it among the atoms, and another division would give other shares.", "zero_of_the_shifts": "The blank only adds HfO₂ to HfO₂, which should shift nothing, yet its vacuum step lies 0.26 ± 0.05 V from that of the stack with no layer, for an unknown cause. So the zero of these shifts is unsure by about that much, and those from the blank were mostly more negative than the measured ones.", "threshold_shift_of_all_cells_V": {"mean": -0.328, "standard_error": 0.091, "cells": 127, "mean_from_the_stack_with_no_layer": -0.067}, "r2SCAN": {"vacuum_step_hafnia_less_silica_eV": -0.208, "slab_gap_eV": 3.698, "highest_filled_state_shares": {"O": 0.94, "Si": 0.0, "Hf": 0.05, "Ac": 0.01, "P": 0.0}, "lowest_empty_state_shares": {"O": 0.69, "Si": 0.21, "Hf": 0.02, "Ac": 0.06, "P": 0.01}, "threshold_shift_V": -0.767, "largest_force_left_eV_per_angstrom": 0.074, "dopants": {"Ac": {"effective_coordination_number": 5.23, "oxygen_bond_angstrom": 2.481, "share_of_its_oxygens_on_Si": 0.3, "share_of_its_oxygens_on_Hf": 0.55}, "P": {"effective_coordination_number": 3.96, "oxygen_bond_angstrom": 1.537, "share_of_its_oxygens_on_Si": 0.25, "share_of_its_oxygens_on_Hf": 0.5}}, "Si_O_Si_bridges": 43, "oxygens_on_one_Si": 10, "O_O_bonds": 0}, "structure_from_the_learned_potentials": {"cell_angstrom": [10.5, 10.5, 30.0], "elements": "O O O O O O Si O Si Si Si O O O O O Si Si Si O O O O O O Si Si Si O O O Si O O O O Si O O O O Si O O O O Si Si O O Si Si O O Si O O O O O Si Si Si Si O O O Si O O O Si O O Hf O O Hf O Hf O O O Hf O Hf O O O O Hf O Hf Hf Hf Hf O O O O O O Hf O O O Hf O Hf O O O O Hf O O Hf Hf O O O Hf O O Hf O Hf O O O Hf Hf O O O Hf Hf O O O O Hf O O Ac O P O O O O Ac O O P O O O P O P Ac O Ac O O O O", "tags": "101110011011010001010010011000100001011110010000100011110011111001010101211122122221221112212111211211222111121122221212211221122111221221112221111111111111111111111111", "positions_angstrom": [[8.04, 2.717, 9.846], [5.072, 6.774, 6.477], [7.8, 5.622, 9.753], [1.665, 3.297, 12.544], [1.404, 8.486, 11.935], [7.881, 7.636, 6.14], [1.552, 8.604, 6.483], [7.237, 8.079, 10.811], [3.966, 5.772, 9.807], [4.148, 9.952, 6.315], [7.901, 9.53, 11.159], [5.464, 6.2, 10.089], [2.979, 3.093, 6.385], [5.408, 1.803, 12.008], [3.766, 5.393, 8.207], [9.77, 1.144, 8.572], [4.413, 2.364, 6.616], [7.57, 7.501, 14.539], [8.202, 1.289, 8.976], [3.479, 4.546, 10.836], [1.189, 4.68, 7.966], [5.832, 3.13, 6.308], [0.615, 0.657, 12.35], [2.469, 7.542, 7.347], [9.342, 5.638, 5.419], [1.717, 7.162, 11.058], [4.298, 0.685, 11.877], [9.357, 4.074, 5.866], [6.7, 7.83, 8.332], [0.802, 9.751, 7.346], [0.719, 6.847, 9.861], [0.252, 5.694, 8.827], [4.373, 0.968, 5.768], [9.897, 6.681, 7.827], [2.63, 5.498, 5.884], [10.476, 2.319, 16.89], [3.447, 0.871, 8.769], [3.095, 1.157, 12.882], [0.852, 9.952, 9.947], [8.555, 4.146, 11.914], [1.543, 5.839, 12.069], [7.42, 2.819, 6.588], [1.883, 1.278, 8.586], [8.699, 7.075, 13.488], [0.444, 3.66, 5.778], [4.423, 2.023, 8.204], [1.805, 4.212, 6.51], [0.62, 0.262, 8.586], [7.429, 10.352, 12.416], [3.784, 10.035, 7.908], [9.432, 7.019, 6.287], [6.34, 7.835, 6.754], [4.626, 9.708, 12.534], [10.054, 4.566, 9.782], [6.847, 6.949, 9.716], [3.17, 7.078, 10.386], [8.34, 2.939, 5.18], [7.462, 1.465, 7.521], [6.339, 8.451, 14.102], [3.743, 0.548, 10.348], [8.547, 4.256, 10.284], [2.619, 4.594, 12.207], [4.804, 8.917, 13.935], [3.541, 6.37, 6.932], [8.438, 3.956, 7.264], [7.732, 0.008, 9.818], [2.795, 9.296, 5.61], [1.645, 1.703, 13.094], [5.598, 9.187, 6.19], [9.468, 9.218, 11.458], [0.24, 7.899, 5.743], [0.457, 9.754, 11.477], [7.667, 3.004, 22.802], [3.323, 9.583, 18.856], [2.304, 6.569, 20.588], [4.757, 1.534, 17.348], [7.666, 10.005, 22.803], [3.828, 1.25, 23.299], [6.746, 6.095, 14.874], [1.163, 6.499, 24.394], [7.711, 1.252, 24.759], [10.195, 6.501, 23.0], [10.194, 3.001, 23.002], [7.109, 3.086, 20.784], [2.458, 4.75, 24.77], [1.163, 2.999, 24.395], [3.466, 1.256, 21.226], [4.999, 8.204, 17.338], [6.363, 1.252, 20.894], [7.71, 4.752, 24.757], [6.418, 2.999, 24.389], [3.676, 8.163, 21.1], [9.08, 4.75, 23.287], [2.211, 2.81, 20.666], [4.832, 5.481, 17.762], [7.402, 10.081, 20.661], [0.017, 1.25, 24.815], [3.313, 6.679, 18.749], [0.638, 6.274, 19.515], [5.271, 1.249, 24.82], [8.521, 6.782, 19.127], [6.381, 8.29, 20.925], [1.164, 9.999, 24.395], [0.016, 4.751, 24.816], [2.417, 6.503, 22.813], [2.947, 4.688, 20.964], [8.989, 9.62, 16.815], [8.684, 4.768, 21.057], [5.522, 10.184, 17.035], [10.193, 9.999, 23.004], [0.433, 3.232, 19.803], [1.086, 0.812, 20.213], [4.941, 10.0, 23.007], [6.417, 6.498, 24.388], [2.458, 1.253, 24.772], [5.27, 8.248, 24.82], [4.99, 8.242, 19.435], [9.081, 1.25, 23.287], [8.937, 1.167, 21.158], [2.416, 3.004, 22.812], [7.668, 6.503, 22.802], [7.267, 6.329, 20.76], [2.971, 2.413, 18.844], [2.458, 8.252, 24.769], [3.83, 8.249, 23.297], [1.2, 8.439, 20.643], [10.039, 8.061, 19.558], [5.27, 4.749, 24.82], [7.71, 8.251, 24.757], [0.142, 8.574, 17.613], [2.512, 10.029, 20.666], [9.843, 1.524, 19.489], [0.016, 8.248, 24.817], [4.941, 2.999, 23.007], [5.846, 6.41, 19.211], [6.418, 9.998, 24.389], [9.081, 8.249, 23.287], [3.762, 3.859, 16.984], [8.283, 2.802, 19.093], [8.919, 8.459, 21.166], [4.942, 6.499, 23.005], [3.828, 4.749, 23.299], [2.416, 10.006, 22.813], [6.114, 4.729, 21.119], [2.526, 8.286, 16.982], [3.476, 5.036, 13.564], [7.275, 4.838, 15.64], [8.808, 4.98, 15.804], [4.311, 9.689, 15.276], [6.17, 9.864, 18.936], [3.994, 6.164, 15.855], [9.967, 5.194, 13.621], [1.342, 1.792, 14.714], [3.85, 7.515, 13.765], [4.185, 2.788, 18.012], [6.678, 4.921, 17.042], [1.778, 6.488, 14.811], [10.067, 0.263, 15.542], [10.431, 1.778, 15.477], [5.197, 3.613, 18.855], [3.257, 6.281, 14.53], [7.437, 2.068, 13.014], [8.965, 10.119, 18.898], [9.551, 4.746, 18.449], [6.877, 3.624, 14.847], [8.303, 8.051, 15.876], [7.288, 0.074, 16.381], [9.55, 2.543, 14.485]]}, "structure_after_r2SCAN": {"cell_angstrom": [10.5, 10.5, 30.0], "elements": "O O O O O O Si O Si Si Si O O O O O Si Si Si O O O O O O Si Si Si O O O Si O O O O Si O O O O Si O O O O Si Si O O Si Si O O Si O O O O O Si Si Si Si O O O Si O O O Si O O Hf O O Hf O Hf O O O Hf O Hf O O O O Hf O Hf Hf Hf Hf O O O O O O Hf O O O Hf O Hf O O O O Hf O O Hf Hf O O O Hf O O Hf O Hf O O O Hf Hf O O O Hf Hf O O O O Hf O O Ac O P O O O O Ac O O P O O O P O P Ac O Ac O O O O", "tags": "101110011011010001010010011000100001011110010000100011110011111001010101211122122221221112212111211211222111121122221212211221122111221221112221111111111111111111111111", "positions_angstrom": [[8.039, 2.727, 9.788], [5.072, 6.774, 6.477], [7.819, 5.611, 9.674], [1.671, 3.161, 12.478], [1.385, 8.406, 11.907], [7.881, 7.636, 6.14], [1.552, 8.604, 6.483], [7.229, 8.047, 10.782], [3.99, 5.718, 9.803], [4.148, 9.952, 6.315], [7.887, 9.492, 11.152], [5.491, 6.134, 10.075], [2.979, 3.093, 6.385], [5.4, 1.734, 11.886], [3.766, 5.393, 8.207], [9.77, 1.144, 8.572], [4.413, 2.364, 6.616], [7.422, 7.342, 14.272], [8.202, 1.289, 8.976], [3.475, 4.436, 10.723], [1.189, 4.68, 7.966], [5.832, 3.13, 6.308], [0.651, 0.575, 12.272], [2.469, 7.542, 7.347], [9.342, 5.638, 5.419], [1.744, 7.095, 11.036], [4.29, 0.623, 11.804], [9.357, 4.074, 5.866], [6.7, 7.83, 8.332], [0.802, 9.751, 7.346], [0.759, 6.862, 9.806], [0.252, 5.694, 8.827], [4.373, 0.968, 5.768], [9.897, 6.681, 7.827], [2.63, 5.498, 5.884], [10.241, 1.854, 16.735], [3.447, 0.871, 8.769], [3.142, 1.058, 12.887], [0.867, 9.893, 9.901], [8.499, 4.125, 11.867], [1.538, 5.708, 11.941], [7.42, 2.819, 6.588], [1.883, 1.278, 8.586], [8.706, 7.105, 13.35], [0.444, 3.66, 5.778], [4.423, 2.023, 8.204], [1.805, 4.212, 6.51], [0.62, 0.262, 8.586], [7.402, 10.238, 12.441], [3.784, 10.035, 7.908], [9.432, 7.019, 6.287], [6.34, 7.835, 6.754], [4.574, 9.57, 12.221], [10.059, 4.571, 9.782], [6.851, 6.921, 9.701], [3.207, 7.019, 10.394], [8.34, 2.939, 5.18], [7.462, 1.465, 7.521], [6.147, 8.18, 13.764], [3.658, 0.554, 10.317], [8.538, 4.25, 10.256], [2.599, 4.449, 12.082], [4.669, 8.765, 13.617], [3.541, 6.37, 6.932], [8.438, 3.956, 7.264], [7.73, 0.018, 9.83], [2.795, 9.296, 5.61], [1.676, 1.581, 13.057], [5.598, 9.187, 6.19], [9.462, 9.179, 11.38], [0.24, 7.899, 5.743], [0.457, 9.678, 11.426], [7.363, 2.975, 22.365], [3.041, 9.577, 18.458], [2.036, 6.562, 20.146], [4.376, 1.52, 16.798], [7.362, 9.976, 22.365], [3.524, 1.221, 22.862], [6.724, 5.823, 14.393], [0.859, 6.47, 23.957], [7.407, 1.223, 24.322], [9.891, 6.472, 22.563], [9.89, 2.972, 22.565], [6.857, 3.039, 20.348], [2.154, 4.721, 24.333], [0.859, 2.97, 23.958], [3.16, 1.226, 20.787], [4.765, 8.299, 16.95], [6.062, 1.235, 20.51], [7.406, 4.722, 24.32], [6.114, 2.97, 23.952], [3.397, 8.138, 20.669], [8.776, 4.721, 22.849], [1.935, 2.781, 20.226], [4.582, 5.42, 17.456], [7.127, 10.091, 20.24], [-0.287, 1.22, 24.378], [3.06, 6.668, 18.312], [0.394, 6.296, 19.059], [4.967, 1.22, 24.383], [8.25, 6.796, 18.74], [6.103, 8.307, 20.503], [0.86, 9.97, 23.958], [-0.288, 4.722, 24.379], [2.113, 6.474, 22.376], [2.664, 4.657, 20.5], [8.716, 9.543, 16.422], [8.406, 4.751, 20.623], [5.312, 10.226, 16.621], [9.889, 9.97, 22.566], [0.138, 3.163, 19.439], [0.788, 0.726, 19.715], [4.637, 9.97, 22.57], [6.113, 6.469, 23.951], [2.154, 1.224, 24.334], [4.966, 8.219, 24.383], [4.722, 8.288, 19.014], [8.777, 1.221, 22.85], [8.653, 1.136, 20.706], [2.112, 2.975, 22.374], [7.364, 6.474, 22.364], [6.983, 6.333, 20.335], [2.635, 2.388, 18.363], [2.154, 8.223, 24.331], [3.526, 8.22, 22.86], [0.91, 8.399, 20.269], [9.765, 8.071, 19.15], [4.966, 4.72, 24.382], [7.406, 8.222, 24.319], [-0.098, 8.579, 17.188], [2.202, 9.998, 20.245], [9.573, 1.47, 18.998], [-0.288, 8.219, 24.38], [4.638, 2.97, 22.57], [5.557, 6.452, 18.827], [6.114, 9.969, 23.952], [8.777, 8.22, 22.849], [3.408, 3.871, 16.517], [7.996, 2.743, 18.65], [8.637, 8.43, 20.753], [4.638, 6.47, 22.568], [3.524, 4.72, 22.861], [2.112, 9.976, 22.375], [5.85, 4.688, 20.62], [2.284, 8.328, 16.56], [3.495, 4.904, 13.393], [7.113, 4.711, 15.418], [8.651, 4.822, 15.591], [4.148, 9.63, 14.87], [5.898, 9.938, 18.523], [4.044, 6.181, 15.545], [9.957, 5.184, 13.527], [1.308, 1.565, 14.67], [3.637, 7.414, 13.44], [3.824, 2.76, 17.497], [6.49, 5.072, 16.758], [1.732, 6.278, 14.635], [9.816, 0.097, 15.038], [10.312, 1.55, 15.248], [4.881, 3.521, 18.356], [3.212, 6.171, 14.293], [7.395, 1.995, 13.004], [8.664, 10.036, 18.471], [9.288, 4.737, 18.146], [6.665, 3.39, 14.871], [7.929, 7.911, 15.701], [7.077, 0.092, 15.92], [9.613, 2.541, 14.321]]}, "run_times": ["melt and quench of 2 cells with the learned potential PET-MAD, 64 runs (168 atoms): 2,144 to 7,727 s each on 4 vCPUs (AMD EPYC, Intel Xeon).", "r²SCAN relaxation, 127 runs (168 atoms): 392 to 2,006 s each on 16 vCPUs (AMD EPYC, Intel Xeon).", "HSE06 single point, 4 runs (168 atoms): 931 to 1,715 s each on 16 vCPUs (AMD EPYC, Intel Xeon)."]}